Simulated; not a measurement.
{"formula": "K2Y2TiS6", "space_group": "C2/m", "property": "refractive index and optical absorption", "method": {"name": "r²SCAN+rVV10 by independent particles, moved to HSE06's gap, without excitons, local fields, phonons or spin–orbit coupling", "program": "dft", "known_error": "In our tests on 54 crystals with direct gaps over 1.2 eV, it missed the refractive index measured below the gap by 3% on average, while Abbe numbers were about a quarter too high, and absorption near the edge was often only half the measured."}, "notes": ["The onsets share the error of HSE06's gap. In our tests on 150 semiconductors to which it gave 1 to 4 eV, HSE06 missed the measured gap by 0.3 eV on average, and was up to about 1 eV too narrow in ionic ones.", "The remaining notes are on the crystal's structure and ground state.", "The gap in r²SCAN+rVV10 is typically 20 to 30% too narrow, by our tests."], "structure": {"cell": {"a": 6.684, "b": 11.444, "c": 7.729, "beta": 107.43}, "sites": [["K", "4g", 0, 0.1726, 0], ["Y", "4h", 0, 0.3334, 0.5], ["Ti", "2c", 0, 0, 0.5], ["S", "4i", 0.2362, 0, 0.3074], ["S", "8j", 0.2212, 0.1529, 0.6948]], "relaxed_in": "r²SCAN+rVV10", "starting_structure": "a calculated one from the Alexandria database"}, "values": {"refractive_index_at_long_wavelengths": 2.34, "electronic_permittivity": 5.46, "refractive_index_at_589_nm": 2.6, "refractive_index_at_589_nm_by_polarisation": {"perpendicular to the ab plane": 2.34, "along a": 2.71, "along b": 2.74}, "birefringence_at_long_wavelengths": 0.229, "birefringence_at_589_nm": 0.395, "abbe_number": null, "onset_of_direct_absorption_at_1_per_μm_eV": 2.52, "onset_above_band_gap_eV": 0.3, "onset_of_direct_absorption_at_10_per_μm_eV": 2.64, "direct_absorption_at_589_nm_per_μm": 0, "efficiency_of_an_ideal_solar_cell_0.5_μm_thick_by_direct_absorption_percent": 10.9}, "ground_state": {"method": "r²SCAN+rVV10", "program": "dft", "energy_above_hull_meV_per_atom": 48, "magnetic_order": "none"}, "notes_on_the_results": {"notes": ["Every transition is moved up by 0.81 eV, which makes the least direct gap 2.44 eV, as in HSE06. The band gap in HSE06 is 2.22 eV, and without phonons nothing is absorbed between the two.", "The transition across r²SCAN+rVV10's least direct gap, at Γ, is weak: its Kane energy 2|p|²/m is 0.14 eV, as a mean over polarisations. The first transition at that point whose mean Kane energy is 1 eV or more lies 0.16 eV higher.", "Some polarisation reaches 1 per μm at 2.48 eV, and at 2.75 eV all of them do, a spread of 0.27 eV. The first polarisation lies along b and the last perpendicular to the ab plane, 90° apart.", "Up to 9 eV, the mean ε₂, smoothed by 0.1 eV, has peaks of 5.7 at 3.2 eV, 5.1 at 4.7 eV, 5.1 at 5.3 eV and 6.2 at 6.9 eV.", "The mean index rises by 0.5093 from 656 to 486 nm, for an Abbe number of 3.1, which doesn't count, since the crystal absorbs at or near those wavelengths.", "Sunlight (AM1.5G) offers 10.2 mA/cm² above the band gap of 2.22 eV, of which a film 500 nm thick on a mirror, with no reflection at its front, absorbs 6.2 by direct transitions. With only the radiative loss of a perfect absorber with that gap, a film's efficiency would be 10.9%."]}, "run_times": {"this_property": ["HSE06 single point with band energies (11 atoms, 36 k-points, bands at 4 k-points): 11 s on 16 vCPUs (AMD EPYC).", "r²SCAN+rVV10 single point with independent-particle optics (11 atoms, 63 k-points, 111 bands, k·p interpolation between the k-points): 99 s on 4 vCPUs (Intel Xeon).", "r²SCAN+rVV10 single point with independent-particle optics (11 atoms, 63 k-points, 1 k-point for the optics, 35 empty bands): 50 s on 4 vCPUs (Intel Xeon).", "Together these used 13 vCPU-minutes."]}}